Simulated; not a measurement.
{"formula": "BaSbO(BO3)", "space_group": "Pnma", "property": "point defect", "of": {"defect": "B vacancy"}, "method": {"name": "r²SCAN supercell at one k-point, searched from several starting structures in PBEsol, corrected for its size, and set against HSE06's band edges", "program": "VASP 6.6.1, with our DFT code for the band edges and the permittivity, and pydefect 0.10.1 for the correction"}, "notes": ["Charges from +3 to −3 were calculated, in a supercell of 56 atoms whose images lie 10.0 Å apart. There, at one mean-value k-point, away from Γ, VASP relaxed 40 defect structures with PBEsol, and then, with r²SCAN, the best at each charge that the defect held. A relaxation stops, often at its first step in the second functional, once it is predicted to gain under 4 meV more in the first or 8 meV in the second, and that gain is counted. One that runs out of steps may have up to 50 meV left. The size correction (after Kumagai and Oba) uses a static permittivity of 7 to over 200 by axis.", "The band edges are HSE06's, by our DFT code, 4.8 eV apart. Aligned by the mean electrostatic potential, HSE06's valence-band top lies 0.50 eV below r²SCAN's, and its conduction-band bottom 0.27 eV above r²SCAN's, whose gap is 4.06 eV with the supercell's settings. These values leave out spin–orbit coupling, which narrows the ground state's gap by 0.02 eV. Unless it is said below, a deep level stays put while those edges move, so its depth changes by that edge's shift.", "Only the nearest neighbours are listed, so longer bonds may be left out.", "The remaining notes are on the crystal's structure and ground state.", "The gap in r²SCAN is typically 20 to 30% too narrow, by our tests."], "caution": "Some of these results are doubtful; see the notes after them.", "structure": {"cell": {"a": 8.662, "b": 5.076, "c": 9.824}, "sites": [["Ba", "4c", 0.0063, 0.25, 0.1883], ["Sb", "4c", 0.1964, 0.25, 0.5523], ["B", "4c", 0.298, 0.25, 0.9511], ["O", "4c", 0.3036, 0.25, 0.0908], ["O", "4c", 0.4132, 0.25, 0.5802], ["O", "8d", 0.2061, 0.5101, 0.3856]], "relaxed_in": "r²SCAN", "starting_structure": "a guess, made by putting other elements into another crystal's structure, and relaxing or resizing it with learned potentials"}, "values": {"stable_charges": null, "transition_levels": null, "formation_energy_with_fermi_level_at_valence_band_top_eV": null, "formation_energy_with_fermi_level_in_mid_gap_eV": null}, "ground_state": {"method": "r²SCAN", "program": "our DFT code", "energy_above_hull_meV_per_atom": 0, "magnetic_order": "none"}, "notes_on_the_results": {"notes": ["The defect's levels aren't settled, since at a charge of +3 and +1 the whole cell rearranged. Started from the same rearrangement, the perfect supercell gains nothing that matters in PBEsol, so the rearrangement is the defect's own, and reaches too far for this cell.", "The study goes on without counting those runs of the defect, so none of the numbers below is settled. As the Fermi level rises through the gap, the defect's charge goes from +3 to −1, then −2, then −3. (+3/−1) isn't settled: at a charge of 0, its hole might trap itself in so polar a crystal, and no distortion that would trap it was calculated. Whatever that state's energy, the charges +1 and −1 cross 0.99 eV above the valence-band top and 3.84 eV below the conduction-band bottom, so the acceptor level is at least that deep. The charge of +3 may not be stable at all, since the state at a charge of 0 may lie lower. (−1/−2) isn't settled: it comes out 1.60 eV above the valence-band top and 3.24 eV below the conduction-band bottom, but would move towards the trapped hole's level by as much as that one is too deep. The crossing (−1/−3) doesn't depend on that, and lies 1.89 eV above the valence-band top. (−2/−3) lies 2.19 eV above the valence-band top and 2.64 eV below the conduction-band bottom: its hole traps itself on a pair of O that were 2.73 Å apart. That comes from the closed shell's own orbital, counted from the band edge, which avoids the self-interaction that spreads such a carrier. This level moves with that edge, so HSE06's shift is no part of its depth.", "At a charge of −3, its 3 nearest O (at first 1.38 Å away) move about 0.3 Å outwards. At a charge of −1, its 3 nearest O (at first 1.38 Å away) move by 0.3 to 0.6 Å outwards. At a charge of +3, one O atom nearby moves 1.6 Å, and then has 1 O at 1.43 Å, while one other O atom moves 1.3 Å towards the site, and 3 atoms have between them formed 2 O–O bonds of 1.44 Å. At a charge of −2 the defect has the trapped hole. It is shared by two O, which close from 2.73 to 2.47 Å and hold 55% and 28% of its orbital.", "Formation energy, not settled: 2.47 eV with the Fermi level in mid-gap (0.84 eV at the valence-band top and −4.78 eV at the conduction-band bottom), under the conditions of growth that favour the defect most, with a chemical potential, counted from the element at 0 K, of −3.45 eV for B, in equilibrium with solid Ba₃(BO₃)₂ from our own calculations and solid BaSb₂O₆ from the Materials Project. Under the conditions that favour it least, it costs 0.32 eV more. Where the energy is below zero, the defect would form until it had moved the Fermi level.", "At a charge of −2 the defect can capture an electron from the conduction-band bottom, which frees 2.64 eV. Its luminescence isn't settled, since its levels aren't, so these numbers are only for information. The atoms then move, by 3.9 amu^½ Å in mass-weighted distance, and give 1.11 eV to phonons, so the emission peaks at 1.53 eV. Of that relaxation, 0.56 eV is the correction for the cell's size, mostly for the ions' polarisation beyond it. The motion and its forces are only those within the cell. By the forces that set off that motion, the phonons' mean energy is 56 meV, and so the Huang–Rhys factor is 20. That makes the band 0.59 eV wide at half its height in the cold, and 0.66 eV at 300 K. The two states' parabolas cross 0.52 eV up, which is the classical barrier to capture without light. Any error in HSE06's gap passes into these energies.", "At a charge of +3 and +1 at least one starting structure didn't settle, or rearranged the whole cell, and is left out. At a charge of −1 or above, the vacancy's holes can bond the anions around it in many ways. So further starting structures brought those anions together, or moved one towards the empty site. The most promising new structures, if any, were also relaxed in r²SCAN, and count where it finds them clearly lower. A still lower one isn't ruled out.", "These further numbers aren't settled. A state at a charge of 0 isn't counted, since this method can't put a further, loosely held hole on the same footing as the trapped first one. States at a charge of +3 and +1 aren't counted, since the whole cell rearranged. If they are counted, then by r²SCAN's own states, at +3, +2, +1, 0, −1, −2 and −3, without the trapped one, the metastable (0/−1) lies 0.90 eV above the valence-band top, (+3/−1) lies 1.43 eV above the valence-band top and the uncounted state at a charge of +1 misses being stable by 0.38 eV."], "on_the_method": {"known_error": "This sort of defect wasn't checked systematically, but donors' levels deeper than 0.1 eV were 0.4 eV from measured ones on average, and anion vacancies' 0.6 eV; formation energies were 0.5 eV off for Schottky and Frenkel pairs, nearly all in halides, and a like calculation of neutral oxygen vacancies was 0.8 eV off."}}, "run_times": {"this_property": ["Our DFT code, r²SCAN single point (28 atoms, 24 k-points): 21 s on 4 vCPUs (Intel Xeon).", "Our DFT code, HSE06 single point with band energies (28 atoms, 18 k-points, bands at 3 k-points): 99 s on 16 vCPUs (Intel Xeon).", "Our DFT code, r²SCAN single point with band energies (28 atoms, 54 k-points, bands at 4 k-points): 33 s on 4 vCPUs (Intel Xeon).", "Our DFT code, r²SCAN DFPT Γ-point phonons, permittivity and Born charges with their ground state (28 atoms, 24 k-points, further k-points of its own for the field's response): 96 s on 16 vCPUs (Intel Xeon).", "pydefect, finite-size charge corrections, 61 runs: 2 to 15 s each on 4 vCPUs, summing to 3.8 min.", "Its runs, timed or not, include those on the perfect crystal, and any on an element, but not those behind its hull of competing phases."]}}